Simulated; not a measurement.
{"formula": "TaRh2Ir", "space_group": "P4/mmm", "property": "orbital make-up of the electronic states", "method": {"name": "r²SCAN, with Löwdin's projections of the states", "program": "our DFT code", "known_error": "In our tests on 61 crystals, our DFT code and VASP agreed within 0.05 eV on a centre and 1 point on a share nine times in ten, but another choice of orbitals often changes a share by 10 to 60% of itself, and typically moves a centre by 0.1 eV, or by 0.3 for an early metal's d and 0.7 for a metal's p."}, "notes": ["Our DFT code projects the states on free atoms' orbitals, made orthogonal by Löwdin's method, and our own script averages over energy, so counts and shares are approximate.", "A shell's centre is the mean energy of the middle 80% of its filled states, over all its element's atoms, and its marks are the means around their 10% and 90% points. Its count includes its share of the bonds, so a formally empty shell has one too.", "Energies are from the Fermi level, and states are counted down to −12 eV, or −17 for Ta 5d. A shell may have gaps between its marks, so its centre is a mean and needn't be a level. Weight in a distant band can pull a mark far out, and the centre too.", "Densities of states are of both spins, and are converged to about 5%, except beside narrow peaks and in dips. Those at the Fermi level are averaged over about 0.1 eV, so beside a steep edge they take in its tail.", "The rest of the states lies in shells that aren't named, such as most elements' outer s, or in no orbital, as between the atoms. Most metals' empty p shells aren't projected on, so their neighbours' counts and shares take in part of that weight.", "These states are calculated without spin–orbit coupling, which would split Ir 5d and Ta 5d."], "values": {"filled_shells": {"Ta 5d": {"electrons_per_atom": 3.8, "centre_eV": -3.54, "lower_mark_eV": -6.0, "upper_mark_eV": -1.1}, "Rh 4d": {"electrons_per_atom": 8.2, "centre_eV": -3.19, "lower_mark_eV": -5.6, "upper_mark_eV": -1.1}, "Ir 5d": {"electrons_per_atom": 7.9, "centre_eV": -3.41, "lower_mark_eV": -5.7, "upper_mark_eV": -1.0}}, "states_at_the_fermi_level_per_eV_per_atom": 0.39, "mean_states_per_eV_per_atom_in_ranges_from_the_fermi_level": {"−1.5 to 0 eV": 0.89, "−0.3 to 0 eV": 0.44, "0 to 0.3 eV": 0.41, "0 to 1.5 eV": 0.45}, "shares_at_the_fermi_level_percent": {"Rh 4d": 52, "Ir 5d": 27, "Ta 5d": 10, "the rest": 11}, "states_at_the_fermi_level_per_eV_per_atom_of_its_element": {"Ta 5d": 0.15, "Rh 4d": 0.41, "Ir 5d": 0.42}}, "structure": {"cell": {"a": 3.864, "c": 3.899}, "sites": [["Ta", "1a", 0, 0, 0], ["Rh", "2e", 0, 0.5, 0.5], ["Ir", "1c", 0.5, 0.5, 0]], "relaxed_in": "r²SCAN", "starting_structure": "a calculated one from the Alexandria database"}, "ground_state": {"method": "r²SCAN", "program": "our DFT code", "energy_above_hull_meV_per_atom": 0, "magnetic_order": "none"}, "notes_on_the_results": {"notes": ["Within 1.5 eV of the Fermi level the density of states, per eV and atom and averaged over about 0.1 eV, is highest (1.42) at the lower end of that range. Within 1.5 eV of the Fermi level it is lowest (0.19) at +1.10 eV."]}, "run_times": {"this_property": ["Our DFT code, r²SCAN single point with density of states (4 atoms, 9×9×9 k-mesh, 17×17×17 k-mesh for the density of states): 20 s on 4 vCPUs (AMD EPYC)."]}}